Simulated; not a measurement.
{"formula": "BaGe4O9", "space_group": "P321", "property": "point defect", "of": {"defect": "Ba vacancy"}, "method": {"name": "r²SCAN supercell at one k-point, searched from several starting structures in PBEsol, corrected for its size, and set against HSE06's band edges", "program": "VASP 6.6.1, with our DFT code for the band edges and the permittivity, and pydefect 0.10.1 for the correction", "known_error": "This sort of defect wasn't checked systematically, but donors' levels deeper than 0.1 eV were 0.4 eV from measured ones on average, and anion vacancies' 0.6 eV; formation energies were 0.5 eV off for Schottky and Frenkel pairs, nearly all in halides, and a like calculation of neutral oxygen vacancies was 0.8 eV off."}, "notes": ["Charges from +2 to −2 were calculated, in a supercell of 84 atoms whose images lie 9.5 Å apart. There, at one mean-value k-point, away from Γ, VASP relaxed 49 defect structures with PBEsol, and then, with r²SCAN, the best at each charge that the defect held. A relaxation stops, often at its first step in the second functional, once it is predicted to gain under 4 meV more in the first or 8 meV in the second, and that gain is counted. One that runs out of steps may have up to 50 meV left. The size correction (after Kumagai and Oba) uses a static permittivity of 9.8 to 12.0 by axis.", "The remaining notes are on the crystal's structure and ground state.", "The gap in r²SCAN is typically 20 to 30% too narrow, by our tests."], "caution": "Some of these results are doubtful; see the notes after them.", "values": {"stable_charges": null, "transition_levels": null, "formation_energy_with_fermi_level_at_valence_band_top_eV": null, "formation_energy_with_fermi_level_in_mid_gap_eV": null}, "structure": {"cell": {"a": 11.649, "c": 4.755}, "sites": [["Ba", "3e", 0.332, 0, 0], ["Ge", "1a", 0, 0, 0], ["Ge", "2d", "1/3", "2/3", 0.1011], ["Ge", "3f", 0.821, 0, 0.5], ["Ge", "6g", 0.1498, 0.6625, 0.5916], ["O", "3f", 0.5179, 0, 0.5], ["O", "6g", 0.0636, 0.1519, 0.2352], ["O", "6g", 0.1115, 0.7868, 0.6916], ["O", "6g", 0.182, 0.5885, 0.8753], ["O", "6g", 0.2501, 0.5137, 0.3256]], "relaxed_in": "r²SCAN", "starting_structure": "a calculated one from the Materials Project"}, "ground_state": {"method": "r²SCAN", "program": "our DFT code", "energy_above_hull_meV_per_atom": 0, "magnetic_order": "none"}, "notes_on_the_results": {"notes": ["The band edges are HSE06's, by our DFT code, 5.2 eV apart. Aligned by the mean electrostatic potential, HSE06's valence-band top lies 0.82 eV below r²SCAN's, and its conduction-band bottom 0.34 eV above r²SCAN's, whose gap is 4.04 eV with the supercell's settings. Unless it is said below, a deep level stays put while those edges move, so its depth changes by that edge's shift.", "The defect's levels aren't settled, since at a charge of +2 the whole cell rearranged. Started from the same rearrangement, the perfect supercell gains nothing that matters in PBEsol, so the rearrangement is the defect's own, and reaches too far for this cell.", "The study goes on without counting those runs of the defect, so none of the numbers below is settled. As the Fermi level rises through the gap, the defect's charge goes from 0 to −1, then −2. (0/−1) isn't settled: it comes out 0.94 eV above the valence-band top and 4.26 eV below the conduction-band bottom, but would move towards the trapped hole's level by as much as that one is too deep. The crossing (0/−2) doesn't depend on that, and lies 1.45 eV above the valence-band top. (−1/−2) lies 1.96 eV above the valence-band top and 3.24 eV below the conduction-band bottom: its hole traps itself on a single O (one with 2 Ge neighbours). That comes from the closed shell's own orbital, counted from the band edge, which avoids the self-interaction that spreads such a carrier. This level moves with that edge, so HSE06's shift is no part of its depth.", "At a charge of −2, its 10 nearest O (at first 2.73 to 3.22 Å away) move by up to 0.2 Å outwards and 0.1 Å inwards. At a charge of 0, its 10 nearest O (at first 2.73 to 3.22 Å away) move by up to 0.2 Å outwards and 0.1 Å inwards, and two O have formed a bond of 1.51 Å. At a charge of −1 the defect has the trapped hole. 75% of its orbital is on one O, with 11% on another O nearby. The first O's 2 bonds to Ge, of 1.74 to 1.85 Å, lengthen by 0.10 Å. The O moves 0.25 Å relative to those neighbours. A bond forms between one Ge and one O, which close from 2.56 to 2.16 Å.", "Formation energy, not settled: 3.11 eV with the Fermi level in mid-gap (5.41 eV at the valence-band top and −2.09 eV at the conduction-band bottom), under the conditions of growth that favour the defect most, with a chemical potential, counted from the element at 0 K, of −6.44 eV for Ba, in equilibrium with O₂ gas at 1000 K and 1 bar and solid GeO₂ from the Materials Project. Under the conditions that favour it least, it costs 2.36 eV more. Where the energy is below zero, the defect would form until it had moved the Fermi level.", "At a charge of −1 the defect can capture an electron from the conduction-band bottom, which frees 3.24 eV. Its luminescence isn't settled, since its levels aren't, so these numbers are only for information. The atoms then move, by 3.9 amu^½ Å in mass-weighted distance, and give 1.45 eV to phonons, so the emission peaks at 1.80 eV. Of that relaxation, 0.38 eV is the correction for the cell's size, mostly for the ions' polarisation beyond it. The motion and its forces are only those within the cell. By the forces that set off that motion, the phonons' mean energy is 58 meV, and so the Huang–Rhys factor is 25. That makes the band 0.68 eV wide at half its height in the cold, and 0.76 eV at 300 K. The two states' parabolas cross 0.56 eV up, which is the classical barrier to capture without light. Any error in HSE06's gap passes into these energies.", "At a charge of +2 and 0 at least one starting structure didn't settle, or rearranged the whole cell, and is left out. At a charge of 0 or above, the vacancy's holes can bond the anions around it in many ways. So further starting structures brought those anions together, or moved one towards the empty site. The most promising new structures, if any, were also relaxed in r²SCAN, and count where it finds them clearly lower. A still lower one isn't ruled out. At a charge of +1, r²SCAN's own state would be stable. It is left out, since this method can't put a further hole's energy on the same footing as the trapped first one's, so the defect may well turn positive.", "These further numbers aren't settled. A state at a charge of +2 isn't counted, since the whole cell rearranged. If it is counted, then by r²SCAN's own states, at +2, +1, 0, −1 and −2, without the trapped one, (+2/0) lies 1.22 eV above the valence-band top.", "The remaining notes are on the crystal's structure and ground state.", "The crystal's relaxation began in space group P3 with 42 atoms in the primitive cell, and ended within 0.03 Å of the higher symmetry of space group P321."]}, "run_times": {"this_property": ["Our DFT code, r²SCAN single point (42 atoms, 20 k-points): 30 s on 4 vCPUs (AMD EPYC).", "Our DFT code, r²SCAN single point (42 atoms, 81 k-points): 27 s on 16 vCPUs (AMD EPYC).", "Our DFT code, HSE06 single point with band energies (42 atoms, 16 k-points, bands at 2 k-points): 5.9 min on 16 vCPUs (AMD EPYC).", "Our DFT code, r²SCAN single point with band energies (42 atoms, 45 k-points, bands at 4 k-points): 21 s on 16 vCPUs (AMD EPYC).", "Our DFT code, r²SCAN DFPT Γ-point phonons, permittivity and Born charges with their ground state (42 atoms, 20 k-points, further k-points of its own for the field's response): 5.1 min on 16 vCPUs (AMD EPYC).", "pydefect, finite-size charge corrections, 30 runs: 2 to 5 s each on 4 vCPUs (AMD EPYC), summing to 76 s.", "Its runs, timed or not, include those on the perfect crystal, and any on an element, but not those behind its hull of competing phases."]}}